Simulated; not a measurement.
{"formula": "ZnSnP14", "space_group": "Pnma", "property": "point defect", "of": {"defect": "C on P's site", "site": ["P", "8d", 0.0239, 0.5776, 0.8521]}, "method": {"name": "r²SCAN supercell at one k-point, searched from several starting structures in PBEsol, corrected for its size, and set against HSE06's band edges", "program": "VASP 6.6.1, with our DFT code for the band edges and the permittivity, and pydefect 0.10.1 for the correction", "known_error": "Twenty-four acceptors' levels were 0.26 eV from measured ones on average, and mostly too deep; formation energies were 0.5 eV off for Schottky and Frenkel pairs, nearly all in halides, and a like calculation of neutral oxygen vacancies was 0.8 eV off."}, "notes": ["Only the nearest neighbours are listed, so longer bonds may be left out.", "The remaining notes are on the crystal's structure and ground state.", "The gap in r²SCAN is typically 20 to 30% too narrow, by our tests."], "structure": {"cell": {"a": 12.928, "b": 9.809, "c": 10.717}, "sites": [["Zn", "4c", 0.1728, 0.25, -0.0061], ["Sn", "4c", 0.3252, 0.25, 0.5936], ["P", "4c", 0.0262, 0.25, 0.8453], ["P", "4c", 0.0951, 0.25, 0.3946], ["P", "4c", 0.3168, 0.25, 0.8468], ["P", "4c", 0.4516, 0.25, 0.2228], ["P", "8d", 0.0239, 0.5776, 0.8521], ["P", "8d", 0.0573, 0.0825, 0.7135], ["P", "8d", 0.0874, 0.5773, 0.4101], ["P", "8d", 0.1434, 0.0523, 0.1242], ["P", "8d", 0.1869, 0.0785, 0.3204]], "relaxed_in": "r²SCAN", "starting_structure": "a calculated one from the Materials Project"}, "values": {"host_band_gap_eV": 1.89, "stable_charges": [0, -1], "transition_levels": [{"charges": "0/-1", "above_valence_band_eV": 0.45, "below_conduction_band_eV": 1.44}], "formation_energy_with_fermi_level_at_valence_band_top_eV": {"+1": 2.73, "0": 2.36, "-1": 2.81}, "formation_energy_with_fermi_level_in_mid_gap_eV": 1.86, "growth_for_these_energies": {"favours_the_defect": "most", "chemical_potentials_from_elements_at_0_K_eV": {"C": 0.0, "P": -0.03}, "in_equilibrium_with": ["elemental C", "solid SnP₂ (structure by analogy)", "solid ZnP₂ from the Materials Project"]}, "unpaired_electrons": {"0": 1, "-1": 0}, "capture_of_a_carrier": {"charge_before": 0, "captures": "electron", "zero_phonon_line_eV": 1.44, "relaxation_energy_eV": 0.26, "mean_phonon_energy_meV": 48, "huang_rhys_factor": 5.4, "classical_barrier_to_nonradiative_capture_eV": 1.35, "emission_peak_if_radiative_eV": 1.18, "emission_width_at_300_K_eV": 0.31}}, "ground_state": {"method": "r²SCAN", "program": "our DFT code", "energy_above_hull_meV_per_atom": 0, "magnetic_order": "none"}, "notes_on_the_results": {"notes": ["Charges from +1 to −1 were calculated, in a supercell of 64 atoms whose images lie 9.8 Å apart. There, at one mean-value k-point, away from Γ, VASP relaxed eleven defect structures with PBEsol, and then, with r²SCAN, the best at each charge that the defect held. A relaxation stops, often at its first step in the second functional, once it is predicted to gain under 4 meV more in the first or 8 meV in the second, and that gain is counted. One that runs out of steps may have up to 50 meV left. The size correction (after Kumagai and Oba) uses a static permittivity of 9 to 29 by axis. Of three sites it is on the one that is lowest at a charge of −1, by 0.09 and 0.18 eV in PBEsol. Its other charges were started only there, and on another site its levels may differ. Of the nine sites that P has, only three were calculated.", "Aligned by the mean electrostatic potential, HSE06's valence-band top lies 0.26 eV below r²SCAN's, and its conduction-band bottom 0.18 eV above r²SCAN's, whose gap is 1.45 eV with the supercell's settings. These values leave out spin–orbit coupling, which hardly changes the ground state's gap. Unless it is said below, a deep level stays put while those edges move, so its depth changes by that edge's shift.", "No positive state was found to be stable in the gap (though the crossing (+1/0) lies only 0.37 eV inside the valence band).", "At a charge of −1, it has 3 P at 1.80 Å, where P had 3 P at 2.20 Å, and lies 0.3 Å off the site. At a charge of 0, with one unpaired electron and 42% of the atoms' spin on one C, it has 3 P at 1.81 Å, where P had 3 P at 2.20 Å, and lies 0.5 Å off the site.", "At a charge of +1 it or the atoms near it can rearrange, but the best such structure that was found misses being stable by 0.37 eV where it comes nearest: it has 3 P at 1.74 to 1.77 Å, where P had 3 P at 2.20 Å (of which 1 P is now 3.87 Å away), and lies 1.3 Å off the site.", "At a charge of 0 the defect can capture an electron from the conduction-band bottom, which frees 1.44 eV. The atoms then move, by 2.0 amu^½ Å in mass-weighted distance, and give 0.26 eV to phonons, so the emission peaks at 1.18 eV. Of that relaxation, 0.08 eV is the correction for the cell's size, mostly for the ions' polarisation beyond it. The motion and its forces are only those within the cell. By the forces that set off that motion, the phonons' mean energy is 48 meV, and so the Huang–Rhys factor is 5.4. That makes the band 0.26 eV wide at half its height in the cold, and 0.31 eV at 300 K. The two states' parabolas cross 1.4 eV up, which is the classical barrier to capture without light. Any error in HSE06's gap passes into these energies. Stiff modes rule the phonons' mean energy, so the Huang–Rhys factor is a lower bound. In our tests in GaN, this method's emission peaks were 0.15 to 0.9 eV too low."]}, "run_times": {"this_property": ["Our DFT code, r²SCAN single point (64 atoms, 8 k-points): 13 s on 16 vCPUs (AMD EPYC).", "Our DFT code, HSE06 single point with band energies (64 atoms, 4 k-points, bands at 1 k-point): 4.7 min on 32 vCPUs (AMD EPYC).", "Our DFT code, r²SCAN single point with band energies (64 atoms, 3×3×3 k-mesh, bands at 4 k-points): 23 s on 16 vCPUs (AMD EPYC).", "Our DFT code, r²SCAN DFPT Γ-point phonons, permittivity and Born charges with their ground state (64 atoms, 24 k-points, further k-points of its own for the field's response): 15 min on 16 vCPUs (AMD EPYC).", "Our DFT code, r²SCAN DFPT Γ-point phonons with their ground state (64 atoms, 72 k-points): 50 min on 16 vCPUs (AMD EPYC).", "pydefect, finite-size charge corrections, 12 runs: 2 to 3 s each on 4 vCPUs (AMD EPYC), summing to 34 s.", "Its runs, timed or not, include those on the perfect crystal, and any on an element, but not those behind its hull of competing phases."]}}